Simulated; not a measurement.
{"formula": "Rb2MgGeBr6", "space_group": "Fm-3m", "property": "band gap", "method": {"name": "HSE06, without phonons or spin–orbit coupling, but for the values that name the coupling", "program": "dft", "known_error": "In our tests on 31 oxides and halides of Zn, Cd, Ga, In, Ge, Sn or Sb, HSE06's gap was nearly always narrower than the measured one, by 0.55 eV on average."}, "values": {"band_gap_eV": 3.12, "gap_type": "indirect", "valence_top_at": "X", "conduction_bottom_at": "L", "least_direct_gap_eV": 3.58, "least_direct_gap_at": "L", "band_gap_with_spin_orbit_eV": 3.09}, "structure": {"cell": {"a": 10.784}, "sites": [["Rb", "8c", 0.25, 0.25, 0.25], ["Mg", "4a", 0, 0, 0], ["Ge", "4b", 0.5, 0.5, 0.5], ["Br", "24e", 0.2453, 0, 0]], "relaxed_in": "r²SCAN+rVV10", "starting_structure": "a calculated one from the Alexandria database"}, "ground_state": {"method": "r²SCAN+rVV10", "program": "dft", "energy_above_hull_meV_per_atom": 41, "band_gap_eV": 2.71, "magnetic_order": "none"}, "notes_on_the_results": {"notes": ["The gap with spin–orbit coupling is HSE06's, less the 0.03 eV that the coupling takes from the gap in r²SCAN on this structure."]}, "run_times": {"this_property": ["HSE06 single point with band energies (10 atoms, 3×3×3 k-mesh, bands at 3 k-points): 15 s on 16 vCPUs (Intel Xeon).", "r²SCAN single point, 2 runs (10 atoms): 5 s (3×3×3 k-mesh) and 7 s (5×5×5 k-mesh) on 4 vCPUs (Intel Xeon).", "r²SCAN single point with band energies, 2 runs (10 atoms, 3×3×3 k-mesh): 7 s (bands at 13 k-points) and 9 s (bands at 22 k-points) on 4 vCPUs (Intel Xeon).", "r²SCAN+SOC single point with band energies (10 atoms, 3×3×3 k-mesh, with a search for the band edges over many further k-points): 8 s on 16 vCPUs (Intel Xeon).", "Together these used 8.0 vCPU-minutes.", "Of these, the runs added for a study of the band edges with spin–orbit coupling (methods run: r²SCAN, r²SCAN+SOC) used 4.0 vCPU-minutes.", "A calculation may also rest on runs that weren't added for it."]}}